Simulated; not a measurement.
{"formula": "Mg4RuPtSi2", "space_group": "P-6m2", "property": "orbital make-up of the electronic states", "method": {"name": "r²SCAN, with Löwdin's projections of the states", "program": "our DFT code", "known_error": "In our tests on 61 crystals, our DFT code and VASP agreed within 0.05 eV on a centre and 1 point on a share nine times in ten, but another choice of orbitals often changes a share by 10 to 60% of itself, and typically moves a centre by 0.1 eV, or by 0.3 for an early metal's d and 0.7 for a metal's p."}, "notes": ["Our DFT code projects the states on free atoms' orbitals, made orthogonal by Löwdin's method, and our own script averages over energy, so counts and shares are approximate.", "A shell's centre is the mean energy of the middle 80% of its filled states, over all its element's atoms, and its marks are the means around their 10% and 90% points. Its count includes its share of the bonds, so a formally empty shell has one too.", "Energies are from the Fermi level, and states are counted down to −12 eV, or −17 for Si 3p. A shell may have gaps between its marks, so its centre is a mean and needn't be a level. Weight in a distant band can pull a mark far out, and the centre too.", "Densities of states are of both spins, and are converged to about 5%, except beside narrow peaks and in dips. Those at the Fermi level are averaged over about 0.1 eV, so beside a steep edge they take in its tail.", "The rest of the states lies in shells that aren't named, such as most elements' outer s, or in no orbital, as between the atoms. Most metals' empty p shells aren't projected on, so their neighbours' counts and shares take in part of that weight.", "These states are calculated without spin–orbit coupling, which would split Pt 5d."], "structure": {"cell": {"a": 4.189, "c": 8.893}, "sites": [["Mg", "2g", 0, 0, 0.3319], ["Mg", "2h", "1/3", "2/3", 0.1623], ["Ru", "1a", 0, 0, 0], ["Pt", "1d", "1/3", "2/3", 0.5], ["Si", "1e", "2/3", "1/3", 0], ["Si", "1f", "2/3", "1/3", 0.5]], "relaxed_in": "r²SCAN", "starting_structure": "a calculated one from the Open Quantum Materials Database"}, "values": {"filled_shells": {"Ru 4d": {"electrons_per_atom": 7.9, "centre_eV": -2.16, "lower_mark_eV": -4.3, "upper_mark_eV": -0.8}, "Pt 5d": {"electrons_per_atom": 9.2, "centre_eV": -4.51, "lower_mark_eV": -6.0, "upper_mark_eV": -2.6}, "Si 3p": {"electrons_per_atom": 3.4, "centre_eV": -3.53, "lower_mark_eV": -6.2, "upper_mark_eV": -0.7}}, "states_at_the_fermi_level_per_eV_per_atom": 0.18, "mean_states_per_eV_per_atom_in_ranges_from_the_fermi_level": {"−1.5 to 0 eV": 0.46, "−0.3 to 0 eV": 0.23, "0 to 0.3 eV": 0.17, "0 to 1.5 eV": 0.21}, "shares_at_the_fermi_level_percent": {"Si 3p": 36, "Ru 4d": 31, "Pt 5d": 6, "the rest": 27}, "states_at_the_fermi_level_per_eV_per_atom_of_its_element": {"Ru 4d": 0.45, "Pt 5d": 0.088, "Si 3p": 0.26}}, "ground_state": {"method": "r²SCAN", "program": "our DFT code", "energy_above_hull_meV_per_atom": 8, "magnetic_order": "none"}, "notes_on_the_results": {"notes": ["Within 1.5 eV of the Fermi level the density of states, per eV and atom and averaged over about 0.1 eV, is highest (0.75) at the lower end of that range. Within 1.5 eV of the Fermi level it is lowest (0.17) at +0.20 eV."]}, "run_times": {"this_property": ["Our DFT code, r²SCAN single point with density of states (8 atoms, 400 k-points, 2,592-point k-mesh for the density of states): 43 s on 4 vCPUs (AMD EPYC)."]}}